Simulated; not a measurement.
{"formula": "Al5C3N", "space_group": "P6_3mc", "property": "electronic permittivity and Born charges", "method": {"name": "HSE06 perturbation theory, with the ions held, on the structure from r²SCAN", "program": "dft", "known_error": "In our tests of HSE06 on 19 crystals without moments, the electronic permittivity was typically 2% from the measured one, and at worst 35% too low."}, "notes": ["The indices and the reflectance, at normal incidence, hold well below the gap and above the vibrations, and the polarisability is by Clausius and Mossotti's relation. A single permittivity is a mean over directions, and the single index and the reflectance follow from the mean electronic permittivity. The principal indices are listed lowest first, and the birefringence is their spread.", "Tensors have x along a and y in the plane of a and b, and a Born tensor is that of the atom at its site's listed position, with a row for each direction of the field. An element's sites are numbered in the structure's order.", "The structure's stability wasn't tested in HSE06.", "The remaining notes are on the crystal's structure and ground state.", "A real form can lie above another if it is made at high pressure or temperature. DFT can also misrank two forms, as r²SCAN puts rutile above anatase, and hcp Co above bcc.", "The gap in r²SCAN is typically 20 to 30% too narrow, by our tests."], "caution": "Some of these results are doubtful; see the notes after them.", "values": {"electronic_permittivity": 6.3, "refractive_index": 2.51, "principal_refractive_indices": [2.47, 2.47, 2.586], "birefringence": 0.116, "reflectance_below_the_gap": 0.185, "electronic_polarisability_Å3_per_formula_unit": 15.5, "electronic_permittivity_tensor": [[6.1, 0, 0], [0, 6.1, 0], [0, 0, 6.69]], "born_charges_e": [{"site": "Al1", "mean": 2.19, "tensor": [[2.29, 0, 0], [0, 2.29, 0], [0, 0, 1.99]]}, {"site": "Al2", "mean": 2.86, "tensor": [[2.51, 0, 0], [0, 2.51, 0], [0, 0, 3.56]]}, {"site": "Al3", "mean": 2.32, "tensor": [[2.29, 0, 0], [0, 2.29, 0], [0, 0, 2.37]]}, {"site": "Al4", "mean": 2.62, "tensor": [[2.59, 0, 0], [0, 2.59, 0], [0, 0, 2.66]]}, {"site": "Al5", "mean": 2.53, "tensor": [[2.57, 0, 0], [0, 2.57, 0], [0, 0, 2.46]]}, {"site": "C1", "mean": -2.98, "tensor": [[-2.79, 0, 0], [0, -2.79, 0], [0, 0, -3.37]]}, {"site": "C2", "mean": -3.55, "tensor": [[-3.89, 0, 0], [0, -3.89, 0], [0, 0, -2.86]]}, {"site": "C3", "mean": -2.92, "tensor": [[-2.89, 0, 0], [0, -2.89, 0], [0, 0, -2.99]]}, {"site": "N", "mean": -3.07, "tensor": [[-2.69, 0, 0], [0, -2.69, 0], [0, 0, -3.83]]}]}, "structure": {"cell": {"a": 3.289, "c": 21.682}, "sites": [["Al", "2a", 0, 0, 0], ["Al", "2a", 0, 0, 0.1883], ["Al", "2b", "1/3", "2/3", 0.0846], ["Al", "2b", "1/3", "2/3", 0.3028], ["Al", "2b", "1/3", "2/3", 0.8946], ["C", "2a", 0, 0, 0.0985], ["C", "2a", 0, 0, 0.3455], ["C", "2b", "1/3", "2/3", 0.9817], ["N", "2b", "1/3", "2/3", 0.218]], "relaxed_in": "r²SCAN", "starting_structure": "a measured one from the Crystallography Open Database"}, "ground_state": {"method": "r²SCAN", "program": "dft", "energy_above_hull_meV_per_atom": 54, "magnetic_order": "none"}, "notes_on_the_results": {"notes": ["The field's k-mesh was a little too coarse. So the response is corrected by two thirds of the change that r²SCAN shows from that mesh to a converged one, since HSE06's electronic permittivity changed by about that share in our tests. Uncorrected, its mean is 6.19.", "Where the gap without exact exchange is narrow or closed, as it is here, HSE06's electronic permittivity can be far off.", "The remaining notes are on the crystal's structure and ground state.", "Another structure of this formula, one from the Materials Project in space group P6_3/mmc, lies 8 meV per atom below the crystal."]}, "run_times": {"this_property": ["HSE06 single point (18 atoms, 27 k-points): 21 s on 16 vCPUs (AMD EPYC).", "HSE06 DFPT permittivity and Born charges with their ground state (18 atoms, 27 k-points): 4.0 min on 16 vCPUs (AMD EPYC).", "r²SCAN DFPT permittivity and Born charges with their ground state (18 atoms, 27 k-points): 19 s on 4 vCPUs (AMD EPYC).", "r²SCAN DFPT permittivity and Born charges with their ground state (18 atoms, 128 k-points, 128-point k-mesh for the field's response in a reduced basis): 54 s on 16 vCPUs (Intel Xeon).", "Together these used 85 vCPU-minutes."]}}